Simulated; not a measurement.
{"formula": "Ca3SnH2", "space_group": "Cmcm", "property": "band gap under pressure", "method": {"name": "r²SCAN, from cells of slightly less and more volume with the shape and atoms relaxed, at 0 K", "program": "dft", "known_error": "In our tests of r²SCAN on nine mostly stiff crystals without moments, the gap's dE/d ln V was on average 1.0 eV from the measured one and its dE/dP 7 meV per GPa, though a soft crystal's error per GPa can be many times that."}, "notes": ["The slopes leave out spin–orbit coupling, which can change them."], "caution": "Some of these results are doubtful; see the notes after them.", "structure": {"cell": {"a": 8.852, "b": 11.364, "c": 5.233}, "sites": [["Ca", "4c", 0, 0.1094, 0.25], ["Ca", "8g", 0.2027, 0.3891, 0.25], ["Sn", "4c", 0, 0.6932, 0.25], ["H", "8e", 0.1516, 0, 0]], "relaxed_in": "r²SCAN", "starting_structure": "a measured one from the Crystallography Open Database"}, "values": {"gap_slope_with_pressure_meV_per_GPa": -11.6, "gap_slope_with_log_volume_eV": 0.44, "least_direct_gap_slope_with_log_volume_eV": 0.44, "hydrostatic_bulk_modulus_GPa": 37.6}, "ground_state": {"method": "r²SCAN", "program": "dft", "energy_above_hull_meV_per_atom": 0, "band_gap_eV": 0.39, "band_gap_with_spin_orbit_eV": 0.36, "magnetic_order": "none"}, "notes_on_the_results": {"notes": ["With 1% less and more volume (steps of 0.01 in ln V), and the shape and atoms relaxed, the pressure changes by +0.38 and −0.37 GPa, which is a bulk modulus of 37.6 GPa. Each 1% of volume changes a by 0.40%, b by 0.41% and c by 0.19%.", "The r²SCAN gap changes by −5 meV when squeezed and by +4 meV when stretched, so dE/d ln V is 0.44 eV and dE/dP is −11.6 meV per GPa.", "The gap stays direct, so the least direct gap has nearly the same slope.", "A slope of under 1 eV in the volume is within the method's error, so even its sign is unsure.", "The remaining notes are on the crystal's structure and ground state.", "In r²SCAN, a gap as narrow as this crystal's is often half the real one, or less."]}, "run_times": {"this_property": ["r²SCAN relaxation in a fixed cell, 6 runs (12 atoms, 175 k-points): from 7 s (2 steps) to 12 s (3 steps) on 16 vCPUs (AMD EPYC), summing to 59 s.", "r²SCAN single point with band energies, 3 runs (12 atoms, 90 k-points, bands at 31 k-points): 12 to 16 s each on 4 vCPUs (AMD EPYC), summing to 44 s.", "Together these used 19 vCPU-minutes."]}}